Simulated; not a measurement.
{"formula": "Cu2MgO4", "space_group": "I4_1/a", "property": "surface energy and band edges", "of": {"face": "(2 1 1)", "terminations": ["O, with O at 0.11 Å and MgO at 0.28 Å beneath it as cut", "Cu, with O at 0.61 Å beneath it as cut"]}, "method": {"name": "r²SCAN on a slab, with HSE06 for the band edges that are marked so", "program": "dft", "known_error": "In our tests on ten faces, ionisation energies were on average 0.4 eV off in HSE06 and 0.8 in r²SCAN, and up to 1.1 and 1.7 too low (MgO), and seven faces' affinities 0.3 and 0.4 eV off on average, and up to 0.9 and 1.2; the surface energy is untested."}, "notes": ["The band edges given are the crystal's own.", "The surface stress is rough: in our test on one face of a metal, it went from 0.8 to 1.9 N/m with the mesh and the thickness.", "The cut breaks 10.4 Mg–O (2.19 to 2.33 Å) and 6.9 Cu–O (1.82 to 1.83 Å) bonds per nm², for the two new faces together.", "The slab's two sides differ, so its energy and stress are their means, and any pair of numbers is in the order of the terminations.", "The slab is bare and stoichiometric. A learned potential (PET-OMat) chose its cut and starting positions, from which r²SCAN relaxed it, with its middle held. A reconstruction may have been missed.", "The remaining notes are on the crystal's structure and ground state.", "In our tests on oxides and fluorides of Cu or Ag that is beyond divalent, the gap in r²SCAN was typically 45 to 65% narrower than HSE06's, which may itself be too wide."], "caution": "Some of these results are doubtful; see the notes after them.", "structure": {"origin_choice": 2, "cell": {"a": 5.368, "c": 9.313}, "sites": [["Cu", "8c", 0, 0, 0], ["Mg", "4b", 0, 0.25, 0.625], ["O", "16f", 0.1569, 0.0468, 0.8272]], "relaxed_in": "r²SCAN", "starting_structure": "a calculated one from the Materials Project", "slab": {"atoms": 112, "thickness_A": 18.6, "surface_cell": {"a": 6.01, "b": 9.68, "gamma": 97.0}}}, "values": {"mean_surface_energy_J_per_m2": 1.27, "ionisation_energy_eV": [6.94, 6.78], "electron_affinity_eV": [6.02, 5.86], "ionisation_energy_hse06_eV": [7.85, 8.0], "electron_affinity_hse06_eV": [5.73, 5.88], "work_function_eV": [6.02, 5.87], "mean_tensile_surface_stress_averaged_over_directions_N_per_m": 2.1, "outer_atoms_move_out_from_slab_middle_A": [{"O": 0.0}, {"Cu": -0.48}]}, "ground_state": {"method": "r²SCAN", "program": "dft", "energy_above_hull_meV_per_atom": 12, "magnetic_order": "none"}, "notes_on_the_results": {"notes": ["Relaxing forms new O–O bonds of 1.45 Å.", "It moves O atoms by up to 1.4 Å, so the values are of a face that has rearranged, and may no longer end as it was cut.", "The slab has next to no gap, because its faces have states of their own or charge passes between them. Moments or a larger reconstruction could open a gap and lower the energy.", "HSE06 was run on a mesh that is coarse for a slab with no gap, so its band edges are less sure.", "The remaining notes are on the crystal's structure and ground state.", "The crystal's relaxation moved far from the starting structure."]}, "run_times": {"this_property": ["The learned potential PET-OMat, first guess at the structure, which DFT may not use (14 atoms): 7 s on 4 vCPUs (Intel Xeon).", "The learned potential PET-OMat, screening and relaxations of candidate slabs, 3 runs (at most 128 atoms): from 2.0 min (1 face) to 10 min (12 faces) on 16 vCPUs, summing to 15 min.", "r²SCAN single point, 22 runs: from 10 s (28 atoms, 120 k-points) to 17 min (112 atoms, 54 k-points, cell with vacuum) on 16 vCPUs, summing to 94 min.", "r²SCAN single point, 2 runs (14 atoms): 40 s (225 k-points) and 48 s (240 k-points) on 4 vCPUs (Intel Xeon).", "r²SCAN relaxation in a fixed cell, 9 runs (cell with vacuum): from 86 s (84 atoms, 24 k-points, 5 steps) to 16 min (140 atoms, 24 k-points, 8 steps) on 16 vCPUs, summing to 43 min.", "r²SCAN single point with band energies, 2 runs (54 k-points, bands at 17 k-points, cell with vacuum): 4.0 min (112 atoms) and 17 min (140 atoms) on 16 vCPUs.", "r²SCAN single point with band energies, 2 runs (14 atoms, bands at 1 k-point): 12 s (5×5×5 k-mesh) and 13 s (128 k-points) on 4 vCPUs (Intel Xeon).", "HSE06 single point with band energies (14 atoms, 5×5×5 k-mesh, bands at 1 k-point): 34 s on 16 vCPUs (Intel Xeon).", "HSE06 single point, 3 runs (cell with vacuum): from 17 min (84 atoms, 8 k-points) to 20 min (84 atoms, 12 k-points) on 16 vCPUs (Intel Xeon), summing to 55 min.", "Together these used 61 vCPU-hours.", "These runs were for 5 cuts of its faces together."]}}